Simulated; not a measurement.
{"property": "adsorption energy", "adsorbate": "Ta(NtBu)(NEt2)3", "adsorbate_name": "(tert-butylimido)tris(diethylamido)tantalum", "adsorbate_formula": "C16H39N4Ta", "surface": "a free sheet of graphene", "series": ["Adsorption of compounds of Ta on a free sheet of graphene, changing the ligands", "Adsorption of Ta(NtBu)(NEt2)3 on layered materials, changing the material"], "definition": "The energy of the slab with one adsorbate, less those of the relaxed clean slab and the free adsorbate, so that a negative one means binding. It has no zero-point, thermal or spin–orbit term.", "method": "Plane-wave PAW DFT, with a dipole correction and Gaussian smearing of 0.2 eV, extrapolated to none. r²SCAN+rVV10 relaxed the slabs at a cutoff of 570 eV with a shifted 2×2 mesh, and their energies are single points with a shifted 3×3 mesh. rev-vdW-DF2 and RPBE-D3 are self-consistent single points on those structures, at 510 eV. D3 is the dftd3 library's, with zero damping for RPBE. The free adsorbate is in a box, at Γ with 0.01 eV of smearing, relaxed from a conformer that the learned potential OrbMol chose. The DFT code's cutoffs are the middle of a smooth edge, and its single points have its search for lower electronic states. The slab's runs have no spin.", "slab": "The sheet has the bulk crystal's lattice, and one atom is held so that it can't drift. Its pattern was then repeated in a wider cell. Its cell has 56 C, and one adsorbate on one side, which is 0.68 per nm².", "search": "The learned potential PET-MAD with D3 and another learned potential proposed poses from 240 starts and 48 further moves. DFT took a few steps in 8 trials, and went on to relax 2. The search was for the whole molecule, and didn't look for its reactions, whose products may lie much lower. Starts were put in contact, so a barrier may lie between the gas and a structure here.", "known_errors": "Against 9 measured energies of hydrocarbons, N₂ and CO on graphite or graphene, r²SCAN+rVV10 passed our check. It missed them by 0.01 eV on average (3% of their mean), and changes between like cases by 0.02 eV (7%). The other methods' errors in the energies were 6% in rev-vdW-DF2 and 6% in RPBE-D3. None of those adsorbates had Ta, so this case counts as unchecked. In 76 adsorptions of molecules on silicon and, less often, its oxide and nitride, mostly weak ones, the mean differences from our values corrected to CCSD(T) were 8% (0.05 eV) for r²SCAN+rVV10, 10% for rev-vdW-DF2, 12% for ωB97M-V, 15% for RPBE-D3 and 17% for HSE06-D3. In 70 random cases, two searches that were at least as thorough as this one differed by over 0.05 eV in five (by up to 1.2 eV, or about 50%), and in a sixth only one of them found a minimum with the molecule whole. So a lower structure is missed in a few per cent or more. In 25 cases, 1.3 to 2 times the area moved the energy by 0.02 eV on average (1%), and 0.19 at most. In 27 cases on nine crystalline faces, a slab half as thick again moved it by 0.01 eV on average (1%) and 0.08 at most, but on rutile TiO₂(110) the thickness moved it by up to 0.3 eV (12%).", "notes": ["Relaxed again without the slab, the molecule ended 0.02 eV below its first form in r²SCAN+rVV10, and the energies count from that lower one, which needn't be the lower in the other functionals."], "adsorption_energy_eV": {"r²SCAN+rVV10": -0.97, "rev-vdW-DF2": -0.94, "RPBE-D3": -0.96}, "agreement": "The 3 functionals agree on the sign. They span 0.03 eV, or 3% of r²SCAN+rVV10's value.", "log10_of_the_desorption_rate_per_s": {"about": "Only an estimate, which takes the binding energy for the barrier. Its prefactor of 1e16 per second is assumed, and could be off by two or three powers of ten. Each 0.1 eV of error in the energy is about another, and r²SCAN+rVV10 mostly binds too strongly, so the true rate is probably higher, and may lie outside the range. A reaction may come first.", "150 °C": {"r²SCAN+rVV10": 4, "range_over_the_functionals": [4, 5]}, "300 °C": {"r²SCAN+rVV10": 7, "range_over_the_functionals": [7, 8]}}, "in_r²SCAN+rVV10": {"geometry": {"about": "A bond here is a distance within 0.4 Å of the sum of two covalent radii, or 0.3 Å with H.", "binding": "No atom of it is within bonding distance of the surface, and it has no ordinary hydrogen bond.", "pair_that_comes_nearest_to_a_bond_ang": {"adsorbate H to surface C": 2.68}, "height_of_its_lowest_C_over_the_outermost_C_ang": 3.27, "its_most_changed_bonds_free_and_adsorbed_ang": {"Ta–N": [[1.994, 1.981], [2.007, 2.017], [1.777, 1.783], [1.998, 2.002]]}, "largest_move_in_the_slab_but_for_H_ang": {"C": 0.05}, "shortest_distance_to_its_periodic_images_ang": 4.29}, "parts_of_the_energy_eV": {"straining_the_slab": 0.01, "straining_the_adsorbate": 0.04, "between_its_periodic_images_without_the_slab": -0.04, "joining_the_two_in_those_shapes": -0.98}, "rVV10's_term_within_the_whole_eV": -0.75, "bader_charges_e": {"net_on_the_adsorbate's_atoms": 0.0}, "dipole_of_the_free_adsorbate_debye": 1.66, "work_function_clean_and_covered_eV": [4.27, 4.18], "other_relaxed_structures": [{"binding": "No atom of it is within bonding distance of the surface, and it has no ordinary hydrogen bond.", "energy_from_the_same_zero_eV": -0.88}], "structure": {"about": "In Å, from the slab's nearest atom, with z along the outward normal.", "cell_ang": [[12.989, 0.0, 0.0], [-6.495, 11.249, 0.0], [0.0, 0.0, 24.0]], "adsorbate": ["Ta -2.47 -2.57 5.06", "C -1.99 -6.27 3.52", "C -1.06 -5.35 4.32", "C -0.78 -5.98 5.70", "C 0.26 -5.17 3.57", "N -1.69 -4.07 4.48", "H -2.94 -6.41 4.05", "H -1.54 -7.25 3.35", "H -2.21 -5.82 2.55", "H -0.27 -6.94 5.59", "H -1.72 -6.14 6.24", "H -0.15 -5.31 6.29", "H 0.94 -4.55 4.15", "H 0.08 -4.68 2.61", "H 0.74 -6.14 3.38", "C 1.00 -0.29 4.11", "C -0.17 -1.09 3.55", "N -1.36 -1.07 4.39", "C -1.94 0.25 4.62", "C -2.25 1.04 3.35", "H 1.27 -0.65 5.11", "H 0.77 0.78 4.18", "H 1.87 -0.40 3.46", "H 0.12 -2.14 3.43", "H -0.42 -0.71 2.55", "H -1.29 0.85 5.27", "H -2.88 0.12 5.19", "H -1.34 1.35 2.84", "H -2.82 1.94 3.59", "H -2.84 0.43 2.66", "C -5.83 -0.61 3.81", "C -5.29 -1.61 4.84", "N -4.32 -2.57 4.31", "C -4.85 -3.46 3.29", "C -5.84 -4.50 3.80", "H -6.47 0.12 4.30", "H -6.43 -1.11 3.04", "H -5.01 -0.09 3.32", "H -6.14 -2.15 5.30", "H -4.82 -1.06 5.66", "H -5.33 -2.88 2.49", "H -4.00 -3.97 2.83", "H -6.73 -4.04 4.24", "H -6.17 -5.14 2.98", "H -5.38 -5.13 4.57", "C -4.04 -4.41 7.31", "C -2.95 -3.57 7.94", "N -2.52 -2.48 7.07", "C -1.74 -1.47 7.79", "C -0.35 -1.94 8.22", "H -4.33 -5.22 7.97", "H -3.70 -4.85 6.37", "H -4.92 -3.81 7.09", "H -2.10 -4.22 8.21", "H -3.32 -3.14 8.88", "H -1.62 -0.59 7.15", "H -2.30 -1.14 8.68", "H 0.19 -1.14 8.72", "H -0.40 -2.78 8.90", "H 0.23 -2.25 7.34"], "nearest_atoms_of_the_slab": ["C 0.00 0.00 0.00", "C -5.10 -4.02 -0.01", "C 0.46 -1.34 0.01", "C -3.25 -5.62 0.00", "C -4.18 -2.95 -0.02", "C 0.00 -3.75 0.01", "C -0.93 -4.82 0.00", "C -2.79 -6.96 0.01", "C -2.32 -4.55 -0.01", "C -6.50 -3.75 0.01", "C -4.64 -1.61 0.00", "C -1.86 1.61 0.00", "C -1.39 0.27 -0.01", "C -3.71 -0.54 0.00", "C 1.39 -4.02 0.03", "C -2.32 -0.80 -0.01", "C -4.17 0.80 0.02", "C -6.96 -2.41 0.02", "C -6.03 -1.34 0.02", "C -1.39 -7.23 0.02", "C -0.47 -6.16 0.02", "C -3.25 1.88 0.02", "C -0.46 -2.41 0.00", "C -0.93 2.68 0.02", "C -2.78 -3.21 -0.01", "C 1.85 -5.36 0.04", "C -6.50 0.00 0.03", "C -4.64 -5.36 0.00"]}}, "orbital_levels_from_the_vacuum_eV": {"about": "An empty level within 1.2 eV of the vacuum is left out.", "r²SCAN+rVV10": {"free_adsorbate": {"highest_filled": -4.67}}}, "runs_below": "They are those on the slab with its adsorbate, and any that ran out of memory. The references' had like inputs, and are left out with their warnings. The first steps were stopped after six on purpose, which the DFT code can call a failure.", "run_times": ["relaxations with a learned potential, and not DFT (116 atoms): 53 s on one shared H100.", "search for poses with the learned potential PET-MAD-S 1.6.0 and D3 (116 atoms): 2,301 s on 16 vCPUs (AMD EPYC).", "r²SCAN+rVV10 first steps from several poses in the DFT code, 2 runs (116 atoms): 455 to 457 s each on 8 vCPUs (AMD EPYC).", "r²SCAN+rVV10 relaxation, 2 runs (116 atoms): 90 to 219 s each on 8 vCPUs (AMD EPYC, Intel Xeon).", "r²SCAN+rVV10 single point, 2 runs (116 atoms): 161 to 391 s each on 8 vCPUs (AMD EPYC, Intel Xeon).", "rev-vdW-DF2 and RPBE single points (116 atoms): 219 s on 8 vCPUs (Intel Xeon)."]}